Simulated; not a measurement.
{"property": "hyperfine couplings of a paramagnetic defect, as ESR and ENDOR would see them", "host": "wurtzite AlN", "formula": "AlN", "defect": "Ge on a site of Al next to Hf on a site of Al", "symbol": "Ge_Al–Hf_Al", "charge": -1, "spin_S": "1/2", "method": "Every coupling is calculated by DFT, and not measured, in the plane-wave PAW program VASP 6.6.1 (a patched build), with the tensors as in Szász, Hornos, Marsman and Gali (Phys. Rev. B 88, 075202). Each is under its method's name: the screened hybrid HSE06; DD-PBE0, an unscreened hybrid with a share of 1/ε∞ = 0.236 of exact exchange (with ε∞ from r²SCAN in our DFT code); the meta-GGA r²SCAN; or the GGA PBEsol. With less exact exchange a trapped carrier tends to spread further. The cell has 160 sites, on r²SCAN's lattice from our DFT code, with the Γ point alone, a cutoff of 400 eV and the PAW files Al_GW, Ge_d_GW, Hf_sv and N. The starting structure and the spin came from an earlier search over sites, shapes and spins, in r²SCAN and HSE06 in our DFT code. HSE06 relaxed it at that spin, aiming at forces under 0.05 eV/Å. Each method was then made self-consistent at that one structure and spin, from HSE06's orbitals. To show the one k-point's error, which is probably smaller in the hybrids, PBEsol was also run on a 2×2×2 Monkhorst–Pack mesh. The contact term includes VASP's perturbative term for the core's polarisation at N, which VASP finds with a GGA's potential in every method. It leaves out the frozen core's polarisation at Al, Ge and Hf. No quadrupole coupling is given for Hf, as the field gradient there depends too much on the PAW file or on spin–orbit coupling. The calculation is scalar-relativistic, with no spin–orbit coupling, and so has no g shift and no orbital term. It has no vibrations either. Nuclear spins, moments and abundances are from EasySpin's table, after Stone (IAEA INDC(NDS)-0658 and 0650).", "lab_check": "Couplings of a host's own d metal, or of a guest like it, with spin in its d shell are hardly checked, and may be as poor as those of other transition metals. For transition-metal guests' own nuclei, the method missed its check against 28 measured couplings: HSE06's median error in a coupling's size was 39%, with 8 within 30%. DD-PBE0's was 39%, r²SCAN's 51% and PBEsol's 48%. Even the 16 d³ and d⁵ ions of V to Fe, which have little orbital moment, were all too small in size in HSE06, by 30 to 57%. The 5 d⁷ and d⁸ ions of Co, Ni and Cu, whose orbital term is left out, were all too large, by 15 to 216%. For nuclei other than transition-metal guests' own, the method passed its check against 73 measured couplings of 45 centres: HSE06's median error in a coupling's size was 7%, with 65 within 30%. DD-PBE0's was 7%, r²SCAN's 10% and PBEsol's 19%. HSE06's median error in 16 measured quadrupole couplings' sizes was 8%, and 58 of 71 centres had the point group of their source's model. Signs weren't checked, and many of the measured values were read from abstracts or from others' tables. Another 8 measured centres have no finished calculation.", "known_error": "In tests in HSE06 on a few centres, the largest coupling of the atom with the most spin changed by up to 7% in a cell twice as large (5 centres, in SiC, AlN, Si₃N₄ and HfO₂), by up to 3% with a higher cutoff and finer grids (9 centres), and by under 1% when relaxed further (10). In the first two of those tests, weaker couplings changed by up to 11% and 6%. All of those were at the Γ point. For five more centres in smaller cells of InGaZnO₄, In₂O₃ and ZnO, three of them at a mean-value point, the higher cutoff and finer grids changed none by over 4%. In narrower gaps the spin reaches further, and the errors are larger: for Se⁺ in Si, in PBEsol, 512 sites on a mesh changed the nearest Si's coupling by about 20%, and a weaker one by over a factor of two. Each PAW file was tested on a few small radicals or free ions, against all-electron X2C in PySCF in the same functional, with the coupling's operator by our own code. Each isotope below has VASP's error in a for the worst test with s-like spin, and for the worst with pure p or d spin, whose a comes from polarisation alone, where there was such a test. Those errors are percentages of the all-electron HSE06 value, and a positive one lies on the side away from zero. With p or d spin, much of r²SCAN's and PBEsol's difference from HSE06 in a is this error in the core's treatment, so b and the atoms' spins compare the functionals more fairly. The field gradients weren't tested in that way. Quadrupole couplings of B, Zn, Ga, Ge and In may be somewhat off. Searching 61 defects again, with three times the random moves, found a lower state at 7 of their 183 stable charges (4%).", "definitions": "Couplings are for H = S·A·I, with the state's whole spin S, and include the sign of the isotope's magnetic moment. The isotropic part a is the contact term. The axial part b is half of the dipolar principal value of largest size, so an axial tensor has a + 2b along its axis and a − b across it. At g = 2, 28.0 MHz splits a line by 1 mT. Vzz is the electric field gradient's principal value of largest size, and η is |Vxx − Vyy|/|Vzz|. In the methods other than HSE06, b and Vzz are from the principal values whose axes lie nearest to HSE06's. An atom's spin is the net spin, in electrons, of all the space that is nearer to it than to any other atom, so a vacancy's is shared among its neighbours. The parts by angular momentum are those within its PAW sphere, which misses much of a diffuse orbital and can take in some of a neighbour's. Places are in Å from the defect's middle. They and the axes are in the Cartesian frame of the primitive cell below. A small v is a vacancy.", "notes": ["Spin lies in the d shell of Hf. Except in high-spin d⁵ and octahedral d³, the missing orbital term can change its couplings by up to a factor of three, or even their sign.", "The quadrupole coupling of Al may be somewhat too small, through its PAW file."], "structure_in_HSE06": {"in_words": "One Ge lies on a 4-fold site of Al, with 3 N at 1.99 to 2.00 Å and 1 Hf at 2.59 Å. One Hf lies 0.32 Å from a 4-fold site of Al, with 4 N at 2.00 to 2.23 Å and 1 Ge at 2.59 Å. Those two atoms are 2.59 Å apart. Of the host's other atoms, these have drawn together: Al–N from 3.08 to 1.97 Å.", "atoms_as_element_x_y_z_spin": ["Ge 0.62 0.36 -1.08 0.17", "Hf -0.62 -0.36 1.08 0.37", "N -0.95 -0.55 -1.89 0.03", "N 2.30 -0.44 -1.81 0.03", "N 0.77 2.22 -1.80 0.03", "N 1.04 0.60 1.67 0.02", "N -2.49 0.52 0.69 0.04", "N -0.80 -2.42 0.69 0.04", "N -0.83 -0.48 3.30 0.01"]}, "spin_on_all_atoms_by_element": {"HSE06": {"Al": 0.18, "Ge": 0.17, "Hf": 0.37, "N": 0.29}, "DD-PBE0": {"Al": 0.18, "Ge": 0.17, "Hf": 0.37, "N": 0.29}, "r²SCAN": {"Al": 0.17, "Ge": 0.17, "Hf": 0.37, "N": 0.3}, "PBEsol": {"Al": 0.2, "Ge": 0.17, "Hf": 0.34, "N": 0.3}, "PBEsol on the mesh": {"Al": 0.2, "Ge": 0.16, "Hf": 0.34, "N": 0.3}}, "isotopes": {"⁷³Ge": {"I": "9/2", "γ/2π_MHz/T": -1.49, "Q_barn": -0.19, "natural_abundance_percent": 7.73, "tests_on_radicals": {"with s-like spin": {"all_electron_a_in_HSE06_MHz": -209, "VASP's_error_percent": {"HSE06": -3, "r²SCAN": -4, "PBEsol": 0}}, "with pure p spin": {"all_electron_a_in_HSE06_MHz": -60.2, "VASP's_error_percent": {"HSE06": -12, "r²SCAN": -18, "PBEsol": 1}}, "VASP's_error_in_b_in_HSE06_percent": -1}}, "¹⁷⁷Hf": {"I": "7/2", "γ/2π_MHz/T": 1.728, "Q_barn": 3.37, "natural_abundance_percent": 18.6, "tests_on_radicals": {"with pure d spin": "none", "with s-like spin": {"all_electron_a_in_HSE06_MHz": 511, "VASP's_error_percent": {"HSE06": 10, "r²SCAN": 10, "PBEsol": 12}}, "VASP's_error_in_b_in_HSE06_percent": -7}}, "²⁷Al": {"I": "5/2", "γ/2π_MHz/T": 11.103, "Q_barn": 0.1466, "natural_abundance_percent": 100.0, "tests_on_radicals": {"with s-like spin": {"all_electron_a_in_HSE06_MHz": 640, "VASP's_error_percent": {"HSE06": -1, "r²SCAN": -5, "PBEsol": 0}}, "with pure p spin": {"all_electron_a_in_HSE06_MHz": -118, "VASP's_error_percent": {"HSE06": 4, "r²SCAN": 11, "PBEsol": -4}}, "VASP's_error_in_b_in_HSE06_percent": 0}}, "¹⁴N": {"I": "1", "γ/2π_MHz/T": 3.078, "Q_barn": 0.02044, "natural_abundance_percent": 99.632, "tests_on_radicals": {"with s-like spin": {"all_electron_a_in_HSE06_MHz": 127, "VASP's_error_percent": {"HSE06": 2, "r²SCAN": 13, "PBEsol": 5}}, "with pure p spin": {"all_electron_a_in_HSE06_MHz": 26.2, "VASP's_error_percent": {"HSE06": 6, "r²SCAN": 67, "PBEsol": 22}}, "VASP's_error_in_b_in_HSE06_percent": 3}}}, "about_the_shells": "No symmetry was imposed on the runs. The approximate point group has those of the crystal's operations that keep the nearby atoms within 0.07 Å (0.2 Å in a flexible network, if its bonds match), and the main spins and their couplings within 15%, in HSE06 or on a mesh if one was run. Spins and tensors are averaged over it, since the supercell and its k-point often have less symmetry than the defect. Where they split like nuclei by more than that, the group found is too low. A shell is the nuclei of one element that lie about as far from the defect's middle and whose principal values match within about 5% of the largest, by symmetry or by chance. Its values are their mean, and its place, neighbours and axis are those of one of them. Only the defect's own atoms, those with the most spin and the most strongly coupled are given, and none that lies nearly as close to the defect's image in the next cell. The values are for one frozen structure, whose spin can be gathered on fewer atoms than ESR finds. A real centre that hops or tunnels between like distortions shows their average, and one on another of the host's sites may differ.", "approximate_point_group": "Cs", "shells": [{"nucleus": "⁷³Ge", "count": 1, "role": "the defect's own", "place_Å": "0.62 0.36 -1.08", "from_the_nearest_atom_with_the_most_spin_Å": 2.59, "neighbours": "3 N at 1.99 to 2.00 Å and 1 Hf at 2.59 Å", "spin_on_each_atom": {"HSE06": 0.169, "DD-PBE0": 0.169, "r²SCAN": 0.166, "PBEsol": 0.165, "PBEsol on the mesh": 0.163}, "spin_in_its_sphere_in_HSE06": {"s": -0.019, "p": 0.041, "d": 0.021}, "isotropic_a_MHz": {"HSE06": 74.6, "DD-PBE0": 74.7, "r²SCAN": 84.9, "PBEsol": 51.7, "PBEsol on the mesh": 51.8}, "axial_b_MHz": {"HSE06": -5.88, "DD-PBE0": -5.88, "r²SCAN": -6.4, "PBEsol": -5.63, "PBEsol on the mesh": -5.56}, "principal_values_in_HSE06_MHz": [82.7, 78.3, 62.9], "axis_of_b_in_HSE06": "-0.50 0.87 0.00", "quadrupole_coupling_eQVzz/h_MHz": {"HSE06": 62.9, "DD-PBE0": 62.6, "r²SCAN": 58.4, "PBEsol": 53.0, "PBEsol on the mesh": 55.2}, "η_in_HSE06": 0.43}, {"nucleus": "¹⁷⁷Hf", "count": 1, "role": "the defect's own and the one with the most spin in HSE06", "place_Å": "-0.62 -0.36 1.08", "neighbours": "4 N at 2.00 to 2.23 Å and 1 Ge at 2.59 Å", "spin_on_each_atom": {"HSE06": 0.369, "DD-PBE0": 0.366, "r²SCAN": 0.367, "PBEsol": 0.339, "PBEsol on the mesh": 0.337}, "spin_in_its_sphere_in_HSE06": {"s": 0.002, "p": 0.004, "d": 0.279}, "isotropic_a_MHz": {"HSE06": -21.8, "DD-PBE0": -20.7, "r²SCAN": -17.2}, "axial_b_MHz": {"HSE06": -8.51, "DD-PBE0": -8.64, "r²SCAN": -7.31, "PBEsol": -8.48, "PBEsol on the mesh": -8.36}, "principal_values_in_HSE06_MHz": [-38.8, -15.8, -10.7], "axis_of_b_in_HSE06": "0.77 0.44 0.46"}, {"nucleus": "²⁷Al", "count": 2, "place_Å": "-2.37 -3.19 1.33", "from_the_nearest_atom_with_the_most_spin_Å": 3.33, "neighbours": "4 N at 1.86 to 1.90 Å", "spin_on_each_atom": {"HSE06": 0.007, "DD-PBE0": 0.008, "r²SCAN": 0.008, "PBEsol": 0.008, "PBEsol on the mesh": 0.008}, "spin_in_its_sphere_in_HSE06": {"s": 0.003, "p": 0.003, "d": 0.001}, "isotropic_a_MHz": {"HSE06": 25.3, "DD-PBE0": 25.5, "r²SCAN": 26.4, "PBEsol": 27.1, "PBEsol on the mesh": 25.3}, "axial_b_MHz": {"HSE06": 1.49, "DD-PBE0": 1.49, "r²SCAN": 1.53, "PBEsol": 1.46, "PBEsol on the mesh": 1.46}, "principal_values_in_HSE06_MHz": [28.3, 24.0, 23.7], "axis_of_b_in_HSE06": "0.91 0.41 -0.09", "quadrupole_coupling_eQVzz/h_MHz": {"HSE06": 1.92, "DD-PBE0": 1.92, "r²SCAN": 1.89, "PBEsol": 1.84, "PBEsol on the mesh": 1.82}, "η_in_HSE06": 0.96}, {"nucleus": "¹⁴N", "count": 2, "place_Å": "2.30 -0.44 -1.81", "from_the_nearest_atom_with_the_most_spin_Å": 4.11, "neighbours": "3 Al at 1.88 to 1.90 Å and 1 Ge at 2.00 Å", "spin_on_each_atom": {"HSE06": 0.03, "DD-PBE0": 0.03, "r²SCAN": 0.031, "PBEsol": 0.032, "PBEsol on the mesh": 0.032}, "spin_in_its_sphere_in_HSE06": {"s": 0.005, "p": 0.017}, "isotropic_a_MHz": {"HSE06": 15.6, "DD-PBE0": 15.7, "r²SCAN": 16.7, "PBEsol": 16.2, "PBEsol on the mesh": 15.7}, "core's_part_of_a_in_HSE06_MHz": -0.99, "axial_b_MHz": {"HSE06": 1.43, "DD-PBE0": 1.44, "r²SCAN": 1.52, "PBEsol": 1.42, "PBEsol on the mesh": 1.39}, "principal_values_in_HSE06_MHz": [18.4, 14.3, 14.1], "axis_of_b_in_HSE06": "0.78 0.05 -0.63", "quadrupole_coupling_eQVzz/h_MHz": {"HSE06": 1.43, "DD-PBE0": 1.43, "r²SCAN": 1.44, "PBEsol": 1.38, "PBEsol on the mesh": 1.37}, "η_in_HSE06": 0.17}, {"nucleus": "²⁷Al", "count": 2, "place_Å": "-0.81 4.93 1.34", "from_the_nearest_atom_with_the_most_spin_Å": 5.3, "neighbours": "4 N at 1.88 to 1.90 Å", "spin_on_each_atom": {"HSE06": 0.003, "DD-PBE0": 0.003, "r²SCAN": 0.004, "PBEsol": 0.004, "PBEsol on the mesh": 0.004}, "spin_in_its_sphere_in_HSE06": {"s": 0.001, "p": 0.001}, "isotropic_a_MHz": {"HSE06": 9.98, "DD-PBE0": 10.1, "PBEsol": 10.6, "PBEsol on the mesh": 11.4}, "axial_b_MHz": {"HSE06": 0.73, "DD-PBE0": 0.73, "r²SCAN": 0.78, "PBEsol": 0.72, "PBEsol on the mesh": 0.69}, "principal_values_in_HSE06_MHz": [11.4, 9.27, 9.24], "axis_of_b_in_HSE06": "0.05 0.97 0.22", "quadrupole_coupling_eQVzz/h_MHz": {"HSE06": 1.55, "DD-PBE0": 1.55, "r²SCAN": 1.54, "PBEsol": 1.5, "PBEsol on the mesh": 1.46}, "η_in_HSE06": 0.42}, {"nucleus": "¹⁴N", "count": 2, "place_Å": "2.32 -2.24 0.78", "from_the_nearest_atom_with_the_most_spin_Å": 3.5, "neighbours": "4 Al at 1.89 to 1.91 Å", "spin_on_each_atom": {"HSE06": 0.022, "DD-PBE0": 0.022, "r²SCAN": 0.022, "PBEsol": 0.021, "PBEsol on the mesh": 0.02}, "spin_in_its_sphere_in_HSE06": {"s": 0.002, "p": 0.006}, "isotropic_a_MHz": {"HSE06": 6.31, "DD-PBE0": 6.35, "r²SCAN": 6.77, "PBEsol": 6.12, "PBEsol on the mesh": 5.89}, "core's_part_of_a_in_HSE06_MHz": -0.34, "axial_b_MHz": {"HSE06": 0.54, "DD-PBE0": 0.54, "r²SCAN": 0.63, "PBEsol": 0.51, "PBEsol on the mesh": 0.48}, "principal_values_in_HSE06_MHz": [7.39, 5.8, 5.74], "axis_of_b_in_HSE06": "-0.64 0.66 -0.40", "quadrupole_coupling_eQVzz/h_MHz": {"HSE06": 0.17, "DD-PBE0": 0.17, "r²SCAN": 0.17, "PBEsol": 0.16, "PBEsol on the mesh": 0.16}, "η_in_HSE06": 0.58}, {"nucleus": "²⁷Al", "count": 2, "place_Å": "-0.80 -2.31 -1.20", "from_the_nearest_atom_with_the_most_spin_Å": 3.01, "neighbours": "4 N at 1.87 to 1.90 Å", "spin_on_each_atom": {"HSE06": 0.033, "DD-PBE0": 0.033, "r²SCAN": 0.032, "PBEsol": 0.034, "PBEsol on the mesh": 0.034}, "spin_in_its_sphere_in_HSE06": {"p": 0.001, "d": 0.006}, "isotropic_a_MHz": {"HSE06": 4.68, "DD-PBE0": 4.91, "r²SCAN": 4.3, "PBEsol": 10.0, "PBEsol on the mesh": 8.62}, "axial_b_MHz": {"HSE06": 1.22, "DD-PBE0": 1.23, "r²SCAN": 1.1, "PBEsol": 1.41, "PBEsol on the mesh": 1.36}, "principal_values_in_HSE06_MHz": [7.11, 3.59, 3.33], "axis_of_b_in_HSE06": "0.65 0.72 0.26", "quadrupole_coupling_eQVzz/h_MHz": {"HSE06": -3.04, "DD-PBE0": -3.04, "r²SCAN": -2.92, "PBEsol": -2.95, "PBEsol on the mesh": -2.94}, "η_in_HSE06": 0.83}, {"nucleus": "¹⁴N", "count": 2, "place_Å": "-0.80 -2.42 0.69", "from_the_nearest_atom_with_the_most_spin_Å": 2.11, "neighbours": "3 Al at 1.86 to 1.89 Å and 1 Hf at 2.11 Å", "spin_on_each_atom": {"HSE06": 0.043, "DD-PBE0": 0.043, "r²SCAN": 0.044, "PBEsol": 0.043, "PBEsol on the mesh": 0.042}, "spin_in_its_sphere_in_HSE06": {"s": 0.001, "p": 0.011}, "isotropic_a_MHz": {"HSE06": 1.64, "DD-PBE0": 1.67, "r²SCAN": 3.66, "PBEsol": 1.29, "PBEsol on the mesh": 1.32}, "core's_part_of_a_in_HSE06_MHz": -0.91, "axial_b_MHz": {"HSE06": 1.46, "DD-PBE0": 1.46, "r²SCAN": 1.48, "PBEsol": 1.41, "PBEsol on the mesh": 1.4}, "principal_values_in_HSE06_MHz": [4.56, 0.32, 0.03], "axis_of_b_in_HSE06": "-0.44 -0.20 0.87", "quadrupole_coupling_eQVzz/h_MHz": {"HSE06": -0.85, "DD-PBE0": -0.85, "r²SCAN": -0.82, "PBEsol": -0.8, "PBEsol on the mesh": -0.81}, "η_in_HSE06": 0.52}], "agreement_between_methods": {"about": "Each is against HSE06. The overlap is 1 − Σ|s − s′|/Σ(|s| + |s′|) over all atoms, and is 1 where their spins are the same. The counts and the mean are over the shells above that have a principal value of 5 MHz or more in HSE06, and the mean is of the changes' sizes, in the principal value whose axis lies nearest to that of HSE06's largest. DD-PBE0 has nearly HSE06's share of exact exchange in this host, so their agreement is little test.", "DD-PBE0": {"overlap_of_the_atoms'_spins": 1.0, "shells_with_the_same_sign_of_a": "7 of 7", "same_strongest_shell": true, "mean_change_in_the_largest_principal_value_percent": 1}, "r²SCAN": {"overlap_of_the_atoms'_spins": 0.98, "shells_with_the_same_sign_of_a": "7 of 7", "same_strongest_shell": true, "mean_change_in_the_largest_principal_value_percent": 10}, "PBEsol": {"overlap_of_the_atoms'_spins": 0.96, "shells_with_the_same_sign_of_a": "7 of 7", "same_strongest_shell": true, "mean_change_in_the_largest_principal_value_percent": 22}}, "host_crystal": {"space_group": "P6_3mc", "primitive_cell_Å": ["3.1071 0.0000 0.0000", "-1.5536 2.6908 0.0000", "0.0000 0.0000 4.9789"], "supercell_matrix": [[-4, 0, 0], [1, -2, 2], [2, 5, 0]], "nearest_image_Å": 12.4}, "run_times": ["a rough start in PBEsol or PBEsol+U, an HSE06 relaxation, and the couplings in HSE06 and then in the three other methods, and in PBEsol on a mesh, in VASP (160 atoms): 3,481 s on 16 vCPUs (AMD EPYC)."]}